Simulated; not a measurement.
{"formula": "CsPbI2Cl", "space_group": "P4/mmm", "property": "spin–orbit splittings at the band edges", "method": {"name": "r²SCAN with spin–orbit coupling", "program": "dft", "known_error": "In our tests on 11 semiconductors with no atom heavier than tellurium, r²SCAN's split-off energies were typically 5% under the measured ones (in Carrier and Wei, arXiv:cond-mat/0403409), while its gaps are usually too narrow, and its spin splittings have had only one test against measurement (Sakano et al., arXiv:1205.3005)."}, "notes": ["The bands, and so the gap, were made self-consistent with spin–orbit coupling, with no atom moved.", "The crystal has an inversion, which with time reversal keeps every level twofold, so no band's spins are split.", "The remaining notes are on the crystal's structure and ground state.", "Without spin–orbit coupling, the gap in r²SCAN+rVV10 of a compound of Pb, Bi or Po can be far wider than the real one, as it is in PbTe and Bi₂Te₃.", "With spin–orbit coupling a gap in r²SCAN+rVV10 is usually too narrow, so it needn't be nearer the real one than the gap without."], "values": {"r²SCAN_gap_without_the_coupling_eV": 1.66, "r²SCAN_gap_with_the_coupling_eV": 0.52, "valence_top_at": "A", "conduction_bottom_at": "A", "valence_spin_splitting_meV": 0, "valence_spin_splitting_coefficient_α_eV_Å": 0, "conduction_spin_splitting_meV": 0, "conduction_spin_splitting_coefficient_α_eV_Å": 0}, "structure": {"cell": {"a": 6.31, "c": 5.592}, "sites": [["Cs", "1a", 0, 0, 0], ["Pb", "1d", 0.5, 0.5, 0.5], ["I", "2e", 0, 0.5, 0.5], ["Cl", "1c", 0.5, 0.5, 0]], "relaxed_in": "r²SCAN+rVV10", "starting_structure": "a calculated one from the Alexandria database"}, "ground_state": {"method": "r²SCAN+rVV10", "program": "dft", "energy_above_hull_meV_per_atom": 56, "magnetic_order": "none"}, "notes_on_the_results": {"notes": ["Without the coupling, the conduction edge at A has three levels within 513 meV. With it, the second pair of levels there lies 1.52 eV higher than the first, and the third 1.86 eV higher. The closest fit to one threefold level has a split-off energy of 1.64 eV. That doesn't count as a value, since levels so far apart may be unrelated, and fit by chance.", "Without the coupling, the valence edge isn't a threefold level that lies clear of the other bands, so it gets no split-off energy."]}, "run_times": {"this_property": ["r²SCAN single point, 2 runs (5 atoms): 10 s (48 k-points) and 11 s (180 k-points) on 4 vCPUs (Intel Xeon).", "r²SCAN single point with band energies, 2 runs (5 atoms, 48 k-points): 9 s (bands at 3 k-points) and 13 s (bands at 55 k-points) on 4 vCPUs (Intel Xeon).", "r²SCAN+SOC single point with band energies (5 atoms, 48 k-points, with a search for the band edges over many further k-points): 7 s on 16 vCPUs (Intel Xeon).", "Together these used 4.7 vCPU-minutes."]}}